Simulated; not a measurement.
{"formula": "TbAu2In", "space_group": "Fm-3m", "property": "vacancy", "of": {"defect": "In vacancy", "ends_as": "Au on In's site beside a vacancy of Au", "charge": 0}, "method": {"name": "r²SCAN supercell, relaxed in a fixed cell", "program": "our DFT code", "known_error": "In 25 pure metals the vacancy's energy was 0.3 eV from the measured one on average and up to 1.1 eV off; no alloy or metallic compound was checked, and of magnetic compounds only two oxides, whose O vacancies were 0.3 and 0.9 eV too high."}, "notes": ["It is in a supercell of 48 atoms that repeats every 9.8 Å.", "Its cell was run without spin, so no moment was looked for.", "The 4f electrons of Tb are held in the core, so their moments are left out, and their number can't change beside a vacancy.", "In the compound the chemical potential of In is at most its element's, and wherever it is lower, the vacancy costs less by as much.", "The values leave out spin–orbit coupling.", "The remaining notes are on the crystal's structure and ground state.", "Tb is calculated as trivalent, with its 4f electrons held in the core, so their moment and levels are left out. Its PAW file is pslibrary's, regenerated with an added f projector that was set by agreement with VASP.", "The ground state's values with spin–orbit coupling are our DFT code's without it, plus the changes that VASP finds in r²SCAN, since our DFT code can't add it with our PAW files that hold 4f electrons in the core."], "values": {"formation_energy_with_its_atom_put_in_its_element_eV": 1.23, "the_same_with_no_atom_moved_eV": 1.87, "element_as": "tetragonal In (space group I4/mmm)", "change_of_net_moment_without_4f_moments_muB": null}, "structure": {"cell": {"a": 6.953}, "sites": [["Tb", "4a", 0, 0, 0], ["Au", "8c", 0.25, 0.25, 0.25], ["In", "4b", 0.5, 0.5, 0.5]], "relaxed_in": "r²SCAN", "starting_structure": "a measured one from the Crystallography Open Database"}, "ground_state": {"method": "r²SCAN", "program": "our DFT code", "energy_above_hull_meV_per_atom": 0, "magnetic_order_without_4f_moments": "none"}, "notes_on_the_results": {"notes": ["Relaxing moves the nearest atoms: 8 Au by between 2.97 Å inwards and 0.09 Å outwards; 6 Tb by 0.10 Å inwards on average. One Au atom moves into the empty site and leaves its own, so the defect is an antisite beside a vacancy of Au. The distances that shorten by 0.4 Å or more, to under 3.6 Å, are 3 Au–Tb from 5.77 to 3.38 Å, 3 Au–Au from 3.48 to 3.03 Å, 3 Au–Au from 4.92 to 3.03 Å and 1 Au–Au from 6.02 to 3.06 Å.", "A learned potential (PET-OMat) gave DFT its first guess, and found no other low minimum by pushing the atoms around this vacancy. The potential also relaxed nearby atoms of other elements into the empty site. Only its lowest result was a further starting structure for DFT, with one Au moved in from 3.0 Å away. That led to the lowest form. A form with the site still empty could persist behind a barrier, which wasn't calculated. Such a search can miss a still lower form. Also relaxed: the same site from its first guess, 0.58 eV higher (its largest move is Au's 0.11 Å)."]}, "run_times": {"this_property": ["The learned potential PET-OMat, relaxations of a supercell with a vacancy (47 atoms, 1 defect position): 40 s on 16 vCPUs (Intel Xeon).", "Our DFT code, r²SCAN relaxation in a fixed cell (47 atoms, 18 k-points, 3 steps): 66 s on 4 vCPUs (Intel Xeon 6975P-C).", "Our DFT code, r²SCAN single point, 3 runs: from 5 s (4 atoms, 6×6×6 k-mesh) to 73 s (47 atoms, 18 k-points) on 4 vCPUs (Intel Xeon), summing to 84 s.", "Our DFT code, r²SCAN single point (47 atoms, 144 k-points): 2.0 min on 16 vCPUs (AMD EPYC).", "Our DFT code, r²SCAN relaxation in a fixed cell, 2 runs (18 k-points, 4 steps): 82 s (47 atoms) and 2.4 min (48 atoms) on 16 vCPUs (Intel Xeon).", "Our DFT code, r²SCAN single point (47 atoms, 144 k-points): 4.6 min on 16 vCPUs (Intel Xeon).", "Together these used 3.1 vCPU-hours.", "Its runs, timed or not, include those on the perfect crystal, but not any shared ones behind its element's energy.", "Besides those, the learned potential PET-OMat, relaxations with an atom of another element moved into the empty site: 6 min on 16 vCPUs (AMD EPYC), for 64 vacancies at once."]}}